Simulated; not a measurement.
{"formula": "CaPdGa2Si", "space_group": "Cmcm", "property": "plasma frequency and Fermi velocity", "method": {"name": "r²SCAN", "program": "The DFT code and BoltzTraP2 26.3.1", "known_error": "In our tests on 28 metals, its plasma frequencies missed the measured ones by 13% in the median and were mostly too high, most of all in the magnets Fe and FeSn, at 1.7 and 2.6 times the measured."}, "notes": ["BoltzTraP2 interpolated the bands from 480 irreducible k-points. The sums over the Fermi surface are at 300 K, without spin–orbit coupling. The plasma frequency is Drude's, unscreened. All electrons are taken to have one mean free path λ, which isn't calculated. Correlations that make electrons heavier are left out."], "structure": {"cell": {"a": 6.37, "b": 10.147, "c": 5.713}, "sites": [["Ca", "4c", 0, 0.2336, 0.25], ["Pd", "4c", 0, 0.8909, 0.25], ["Ga", "8e", 0.2799, 0, 0], ["Si", "4c", 0, 0.6568, 0.25]], "relaxed_in": "r²SCAN", "starting_structure": "a calculated one, made by putting other elements into a structure from the Materials Project or the Crystallography Open Database and relaxing it with the learned potential PET-OMat"}, "values": {"plasma_frequency_eV": 4.7, "rms_fermi_velocity_1e5_m_per_s": 7.13, "resistivity_times_mean_free_path_1e-16_ohm_m2": 17.0, "lowest_plasma_frequency_eV": 4.52, "highest_plasma_frequency_eV": 4.89, "resistivity_times_mean_free_path_along_best_axis_1e-16_ohm_m2": 16.1, "resistivity_times_mean_free_path_along_worst_axis_1e-16_ohm_m2": 17.9}, "ground_state": {"method": "r²SCAN", "program": "dft", "energy_above_hull_meV_per_atom": 0, "magnetic_order": "none"}, "notes_on_the_results": {"notes": ["The plasma frequency is 4.89 eV along b, 4.67 along a and 4.52 along c, with a root mean square of 4.70. On their own k-mesh, these sums have 0.31 states per eV and atom at the Fermi level.", "The resistivity times λ is 16.1 × 10⁻¹⁶ Ω m² along b, 17.1 along a and 17.9 along c, with a harmonic mean of 17.0."]}, "run_times": {"this_property": ["r²SCAN single point with band energies, 5 runs (10 atoms, 240 k-points): from 9 s (bands at 80 k-points) to 21 s (bands at 320 k-points) on 16 vCPUs (AMD EPYC), summing to 70 s.", "BoltzTraP2, band interpolation and Boltzmann transport, 3 runs (10 atoms, 4 bands): from 8 s (195 irreducible k-points) to 9 s (80 irreducible k-points) on 4 vCPUs (Intel Xeon), summing to 25 s.", "Together these used 20 vCPU-minutes."]}}